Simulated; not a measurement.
{"formula": "RbLaO2", "space_group": "P6_3/mmc", "property": "relaxed structure and formation energy", "method": {"name": "r²SCAN", "program": "dft", "known_error": "On oxides and halides in our tests, it missed measured formation enthalpies by 0.07 eV per atom and volumes by 1% on average. Its competing phases and elements may have used any of our builds. Put on one zero, their energies agreed within 0.13 meV per atom in nine of ten, but about one magnetic run in fifty ended in another state."}, "notes": ["A learned potential took the relaxation's first steps, and DFT finished it. No distortion of lower symmetry was looked for, except any that an order of spins or orbitals brings, so the crystal may be unstable against one.", "The hull is built from a list of measured and predicted phases of these elements, in the same method. Most of those were relaxed by a learned potential and then loosely by DFT, which in a few left the potential's cell as it was.", "The formation energy is relative to bcc Rb, double hcp La and O₂ molecules.", "The gap in r²SCAN is typically 20 to 30% too narrow, by our tests."], "values": {"formation_energy_eV_per_atom": -2.826, "energy_above_hull_meV_per_atom": 0, "cohesive_energy_eV_per_atom": 5.42, "band_gap_eV": 4.02, "gap_is_direct": false, "least_direct_gap_eV": 4.08, "density_g_per_cm3": 5.39, "volume_Å3_per_atom": 19.75, "magnetic_order": "none", "dimensions_of_bonding": 3, "is_polar": false, "nearest_neighbours_Å": {"La–O": 2.46, "Rb–O": 2.99}, "neighbours": {"Rb": "6 O at 2.99 Å [RbO₆ trigonal prism]", "La": "6 O at 2.46 Å [LaO₆ octahedron, angles 82 to 98°]", "O": "3 La at 2.46 Å and 3 Rb at 2.99 Å"}, "shortest_distances_of_other_pairs_Å": {"Rb–Rb": 3.73, "La–La": 3.73, "Rb–La": 3.92}, "lowest_mixture_of_other_formulas": [{"formula": "Rb3LaO3", "space_group": "Imma", "share_of_atoms": 0.583, "formation_energy_eV_per_atom": -2.041, "structure_is_from": "Alexandria"}, {"formula": "La2O3", "space_group": "P-3m1", "share_of_atoms": 0.417, "formation_energy_eV_per_atom": -3.683, "structure_is_from": "the Materials Project"}], "energy_above_that_mixture_meV_per_atom": -101}, "measured": ["Measured on RbLaO2 (R-3m): volume 19.82 Å³/atom (diffraction)."], "structure": {"cell": {"a": 3.732, "c": 13.098}, "sites": [["Rb", "2c", "1/3", "2/3", 0.25], ["La", "2a", 0, 0, 0], ["O", "4f", "1/3", "2/3", 0.5913]], "relaxed_in": "r²SCAN", "before_relaxation": {"source": "a calculated one from the Alexandria database", "space_group": "P6_3/mmc", "cell": {"a": 3.749, "c": 13.218}, "sites": [["Rb", "2c", "1/3", "2/3", 0.25], ["La", "2a", 0, 0, 0], ["O", "4f", "1/3", "2/3", 0.5903]]}}, "notes_on_the_results": {"notes": ["Through its 6 O, La shares edges with 6 La. That count leaves out Rb.", "Another structure of this formula, a measured one (COD 1534328) in space group R-3m, lies 2 meV per atom below the crystal, which counts as a tie, and has nearly the same volume.", "The relaxed crystal is itself among the listed phases, one built by analogy with a form of CsLaO₂.", "No moments survive from a start with parallel spins.", "The band gap is indirect, from K to M. The least direct gap lies at M."]}, "run_times": {"relaxation_and_ground_state": ["The learned potential PET-MAD, first guess at the structure, which DFT may not use (8 atoms): 11 s on 4 vCPUs (Intel Xeon).", "r²SCAN single point, 2 runs (8 atoms): 8 s (72 k-points, spin-polarised) and 13 s (300 k-points) on 4 vCPUs (Intel Xeon).", "r²SCAN relaxation (8 atoms, 72 k-points, 5 steps): 10 s on 4 vCPUs (Intel Xeon).", "r²SCAN single point with band energies, 3 runs (8 atoms, 72 k-points): from 5 s (bands at 24 k-points) to 12 s (bands at 64 k-points) on 4 vCPUs (Intel Xeon), summing to 25 s.", "Together these used 4.5 vCPU-minutes."]}}